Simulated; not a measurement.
{"formula": "BaSr(CO3)2", "space_group": "C2/c", "property": "Seebeck coefficient against doping and temperature", "of": {"carriers": "electrons"}, "method": {"name": "Boltzmann equation at a constant relaxation time, on HSE06's bands with spin–orbit coupling, as our own script fitted them to its levels and r²SCAN's", "program": "The DFT code and BoltzTraP2 26.3.1", "known_error": "In our only tests with gaps over 1 eV in r²SCAN, on three oxides and TiCoSb, whose gaps reach 2.2 eV, it fell short of all 14 measured coefficients, typically by a third."}, "notes": ["BoltzTraP2 interpolated the bands from 139 k-points that symmetry leaves distinct, and misses further points near the edges by about 1 meV.", "Each mass is that of one parabolic band with as many electrons and the same conductivity or Seebeck coefficient.", "The values without an axis are for grains of all orientations side by side. In so low a symmetry the axes are the conductivity's principal ones, which are found anew at each doping and temperature.", "While one sign of carrier conducts, the coefficient depends on how the relaxation time changes with energy, and not on its length. The second set of values has scattering in proportion to the density of states, which in doped crystals missed measurements by more, nearly always falling short, and sometimes had the wrong sign.", "The highest power factor is sought among the dopings of 10¹⁷ to 10²¹ per cm³ that give the coefficient the carriers' own sign, and leave the Fermi level within 0.5 eV of the gap.", "Doping only moves the Fermi level in the static crystal's bands, which is crude at 10²¹ per cm³. Phonon drag and polarons are left out, and whether the crystal can be so doped or so heated isn't calculated.", "The remaining notes are on the crystal's structure and ground state.", "The gap in r²SCAN is typically 20 to 30% too narrow, by our tests."], "values": {"net_doping_per_cm3": [1e+18, 1e+19, 1e+20, 1e+21], "seebeck_coefficient_microvolt_per_K": {"300 K": [-520, -326, -157, -43], "600 K": [-628, -431, -240, -79], "900 K": [-682, -484, -288, -109]}, "seebeck_coefficient_with_scattering_by_density_of_states_microvolt_per_K": {"300 K": [-434, -242, -89, 2], "600 K": [-546, -349, -165, -20], "900 K": [-608, -410, -217, -47]}, "seebeck_coefficient_by_axis_microvolt_per_K": {"best conducting": {"300 K": [-524, -329, -158, -32], "600 K": [-623, -425, -233, -78], "900 K": [-669, -471, -275, -108]}, "second": {"300 K": [-521, -327, -157, -44], "600 K": [-628, -430, -240, -61], "900 K": [-681, -483, -288, -87]}, "third": {"300 K": [-480, -287, -144, -99], "600 K": [-668, -473, -296, -153], "900 K": [-754, -557, -364, -180]}}, "conductivity_over_relaxation_time_1e18_per_ohm_m_s": {"300 K": [0.031, 0.31, 2.9, 21], "600 K": [0.026, 0.26, 2.5, 18], "900 K": [0.02, 0.2, 1.9, 14]}, "conductivity_over_relaxation_time_by_axis_1e18_per_ohm_m_s": {"best conducting": {"300 K": [0.045, 0.45, 4.3, 28], "600 K": [0.037, 0.37, 3.5, 24], "900 K": [0.028, 0.28, 2.7, 20]}, "second": {"300 K": [0.042, 0.42, 4.0, 28], "600 K": [0.035, 0.35, 3.4, 23], "900 K": [0.028, 0.27, 2.7, 18]}, "third": {"300 K": [0.0063, 0.06, 0.44, 5.3], "600 K": [0.005, 0.05, 0.48, 5.7], "900 K": [0.0052, 0.052, 0.52, 5.5]}}, "fermi_level_above_the_conduction_band_bottom_eV": {"300 K": [-0.09, -0.02, 0.06, 0.22], "600 K": [-0.24, -0.12, 0.01, 0.2], "900 K": [-0.43, -0.25, -0.07, 0.16]}, "conductivity_mass_in_electron_masses": {"300 K": [0.9, 0.91, 0.97, 1.4], "600 K": [1.1, 1.1, 1.1, 1.6], "900 K": [1.4, 1.4, 1.4, 1.9]}, "seebeck_mass_in_electron_masses": {"300 K": [1.2, 1.2, 1.4, 1.4], "600 K": [1.4, 1.4, 1.5, 1.4], "900 K": [1.4, 1.4, 1.4, 1.3]}, "highest_power_factor_over_relaxation_time_1e10_W_per_m_K2_s": {"300 K": 7.6, "600 K": 17, "900 K": 22}, "doping_at_that_power_factor_per_cm3": {"300 K": 2e+20, "600 K": 3e+20, "900 K": 4e+20}, "seebeck_coefficient_at_that_power_factor_microvolt_per_K": {"300 K": -119, "600 K": -160, "900 K": -177}, "gap_of_these_bands_eV": 6.65}, "structure": {"cell": {"a": 8.672, "b": 10.243, "c": 7.024, "beta": 111.14}, "sites": [["Ba", "4e", 0, 0.1452, 0.25], ["Sr", "4e", 0, 0.5985, 0.25], ["C", "8f", 0.2475, 0.3802, 0.28], ["O", "8f", 0.1074, 0.3809, 0.1302], ["O", "8f", 0.1711, 0.2266, 0.6656], ["O", "8f", 0.1997, 0.0135, 0.6187]], "relaxed_in": "r²SCAN", "starting_structure": "a calculated one from the Alexandria database"}, "ground_state": {"method": "r²SCAN", "program": "dft", "energy_above_hull_meV_per_atom": 15, "magnetic_order": "none"}, "notes_on_the_results": {"notes": ["The bands are r²SCAN's, corrected by a fit to HSE06's own levels at 36 k-points. Near the edges the fit misses a point that is left out of it by about 6 meV, on average.", "The bands have a gap of 6.65 eV, against a gap of 5.43 eV in r²SCAN with spin–orbit coupling.", "Within 0.3 eV of their bottom, the conduction bands have minima at Γ (one valley)."]}, "run_times": {"this_property": ["r²SCAN+SOC single point with band energies, 5 runs (20 atoms, 36 k-points): from 15 s (bands at 6 k-points) to 54 s (bands at 61 k-points) on 16 vCPUs, summing to 2.5 min.", "Gaussian-process model of a hybrid's correction to the bands, 3 runs: 1 to 2 s each on 4 vCPUs, summing to 4 s.", "HSE06+SOC single point with band energies, 2 runs (20 atoms, 12 k-points, light settings): 92 s (bands at 12 k-points) and 1.7 min (bands at 18 k-points) on 16 vCPUs (AMD EPYC).", "BoltzTraP2, band interpolation and Boltzmann transport (20 atoms, 12 bands, 139 irreducible k-points): 5 s on 4 vCPUs (Intel Xeon).", "BoltzTraP2, band interpolation and search for valleys (20 atoms, 12 bands, 139 irreducible k-points): 3 s on 4 vCPUs (Intel Xeon).", "Together these used 93 vCPU-minutes."]}}